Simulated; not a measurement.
{"formula": "Na6I5Br", "space_group": "C2/m", "property": "orbital make-up of the electronic states", "method": {"name": "r²SCAN+rVV10, with Löwdin's projections of the states", "program": "our DFT code", "known_error": "In our tests on 61 crystals, our DFT code and VASP agreed within 0.05 eV on a centre and 1 point on a share nine times in ten, but another choice of orbitals often changes a share by 10 to 60% of itself, and typically moves a centre by 0.1 eV, or by 0.3 for an early metal's d and 0.7 for a metal's p."}, "notes": ["Our DFT code projects the states on free atoms' orbitals, made orthogonal by Löwdin's method, and our own script averages over energy, so counts and shares are approximate.", "A shell's centre is the mean energy of the middle 80% of its filled states, over all its element's atoms, and its marks are the means around their 10% and 90% points. Its count includes its share of the bonds, so a formally empty shell has one too.", "Energies are from the valence-band top, and states are counted down to −17 eV. A shell may have gaps between its marks, so its centre is a mean and needn't be a level. Weight in a distant band can pull a mark far out, and the centre too.", "The shares of the highest filled and the lowest empty state are means over any states that are degenerate with them. Those within 0.3 eV can differ, since a flatter band nearby can outweigh that state.", "These states are calculated without spin–orbit coupling, which would split Br 4p and I 5p.", "The remaining notes are on the crystal's structure and ground state.", "The gap of a halide in r²SCAN+rVV10 is typically 25 to 35% too narrow, by our tests.", "With spin–orbit coupling a gap in r²SCAN+rVV10 is usually too narrow, so it needn't be nearer the real one than the gap without."], "caution": "Some of these results are doubtful; see the notes after them.", "values": {"filled_shells": {"I 5p": {"electrons_per_atom": 5.7, "centre_eV": -0.98, "lower_mark_eV": -2.0, "upper_mark_eV": -0.3}, "Br 4p": {"electrons_per_atom": 5.7, "centre_eV": -1.63, "lower_mark_eV": -2.2, "upper_mark_eV": -0.8}}, "shares_within_0.3_eV_of_the_valence_band_top_percent": {"I 5p": 98, "Br 4p": 1, "the rest": 1}, "shares_within_0.3_eV_of_the_conduction_band_bottom_percent": {"I 5p": 3, "the rest": 97}, "shares_of_the_highest_filled_state_percent": {"I 5p": 98, "Br 4p": 2}, "shares_of_the_lowest_empty_state_percent": {"the rest": 100}}, "structure": {"cell": {"a": 7.741, "b": 13.402, "c": 7.735, "beta": 109.5}, "sites": [["Na", "4i", 0.2613, 0, 0.7437], ["Na", "8j", 0.2409, 0.34, 0.743], ["I", "2a", 0, 0, 0], ["I", "4g", 0, 0.3319, 0], ["I", "4h", 0, 0.1666, 0.5], ["Br", "2d", 0, 0.5, 0.5]], "relaxed_in": "r²SCAN+rVV10", "starting_structure": "a calculated one from the Alexandria database"}, "ground_state": {"method": "r²SCAN+rVV10", "program": "our DFT code", "energy_above_hull_meV_per_atom": 7, "magnetic_order": "none"}, "notes_on_the_results": {"notes": ["The rest of the states lies in shells that aren't named, such as most elements' outer s, or in no orbital, as between the atoms. At the conduction-band bottom it is so large that the named shells are a poor description. Most metals' empty p shells aren't projected on, so their neighbours' counts and shares take in part of that weight."]}, "run_times": {"this_property": ["Our DFT code, r²SCAN+rVV10 single point with density of states (12 atoms, 4×4×4 k-mesh, 648-point k-mesh for the density of states): 66 s on 16 vCPUs (Intel Xeon)."]}}